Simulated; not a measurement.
{"formula": "NaFe2(HPO4)(PO4)", "space_group": "P-1", "property": "phonon spectrum", "method": {"name": "harmonic phonons by finite displacements in r²SCAN+U", "program": "The DFT code for the forces and phonopy 4.13 for the interpolation, with our own scripts for the force constants and sums", "known_error": "In our tests of r²SCAN on magnetic insulators, mostly with a U, the highest optical frequency at Γ, without any longitudinal shift, was typically 1% from the measured one and at worst 35% (17 crystals), and the entropy, which lacks the spins' part, up to 22% too low (4)."}, "notes": ["The force constants are from frozen waves at 8 distinct wavevectors, on a superlattice that is at least 10 Å across.", "The LO–TO splitting is from Born charges and ε∞ found by perturbation theory with PBEsol+U, on the crystal as relaxed in PBEsol+U, with a U of 3.5 eV on Fe, so the longitudinal modes and the highest frequency are less sure than the rest.", "The optical frequencies at Γ are without the shift of the longitudinal modes.", "The sums over the modes are given whether or not the crystal survives to each temperature, and leave out anharmonicity, thermal expansion and the spins' part.", "The forces are those of its calculated ferrimagnetic order at 0 K.", "An instability between the calculated wavevectors could be missed, as could a weak one to a uniform strain.", "The Debye temperature is that of a Debye spectrum with the same mean frequency, and can lie far from the usual one, which rests on the sound waves.", "Wavevectors q are in the reciprocal axes of the conventional cell.", "The remaining notes are on the crystal's structure and ground state.", "In our tests on oxides, the gap in r²SCAN with a U missed measured ones by 0.5 eV on average, and was about as often too wide as too narrow.", "r²SCAN+U can choose the wrong magnetic order, or give one to a crystal that really has none."], "caution": "Some of these results are doubtful; see the notes after them.", "values": {"has_imaginary_modes": false, "highest_frequency_cm-1": 3045, "optical_frequencies_at_gamma_cm-1": [59, 69, 77, 80, 84, 95, 101, 104, 109, 111, 112, 119, 132, 141, 144, 149, 153, 162, 163, 172, 186, 197, 199, 212, 212, 219, 235, 240, 244, 261, 265, 273, 282, 292, 307, 318, 324, 330, 348, 402, 417, 420, 425, 459, 464, 473, 476, 520, 530, 549, 552, 574, 583, 584, 585, 597, 604, 627, 632, 852, 858, 906, 914, 961, 965, 977, 981, 988, 1028, 1043, 1044, 1061, 1066, 1069, 1079, 1112, 1128, 1273, 1313, 2906, 2976], "highest_longitudinal_frequency_at_gamma_cm-1": 3045, "frequencies_at_zone_boundary_cm-1": {"q = (0, 1/2, 0)": [34, 40, 46, 53, 59, 82, 84, 84, 93, 96, 99, 102, 112, 116, 122, 126, 142, 147, 153, 156, 159, 167, 169, 189, 202, 206, 209, 218, 224, 234, 238, 245, 260, 261, 277, 288, 297, 303, 318, 336, 342, 347, 399, 420, 429, 435, 458, 465, 474, 474, 520, 531, 547, 553, 574, 581, 589, 594, 602, 605, 628, 632, 852, 860, 908, 915, 962, 965, 982, 989, 991, 1026, 1053, 1059, 1060, 1065, 1073, 1096, 1133, 1149, 1273, 1314, 2906, 3026], "q = (0, 0, 1/2)": [35, 44, 45, 54, 65, 75, 80, 87, 96, 100, 101, 107, 111, 122, 128, 138, 140, 143, 151, 156, 157, 164, 170, 182, 197, 200, 213, 213, 217, 230, 233, 252, 269, 272, 278, 279, 291, 308, 318, 329, 346, 349, 402, 416, 423, 425, 462, 464, 470, 478, 519, 532, 555, 556, 582, 584, 584, 595, 599, 604, 627, 632, 854, 858, 910, 915, 963, 967, 982, 988, 996, 1039, 1046, 1047, 1057, 1065, 1079, 1092, 1116, 1141, 1280, 1314, 2907, 2987], "q = (0, 1/2, 1/2)": [37, 50, 50, 58, 70, 72, 76, 90, 94, 101, 108, 108, 115, 120, 124, 127, 136, 141, 142, 157, 160, 170, 176, 187, 200, 206, 207, 214, 223, 227, 240, 247, 258, 264, 267, 295, 298, 302, 318, 339, 342, 345, 400, 419, 429, 433, 456, 466, 468, 475, 520, 530, 552, 556, 576, 577, 587, 597, 601, 604, 628, 632, 855, 857, 908, 917, 965, 969, 980, 983, 1005, 1022, 1052, 1054, 1066, 1068, 1072, 1101, 1113, 1144, 1279, 1314, 2907, 3002], "q = (1/2, 0, 0)": [52, 57, 73, 74, 80, 81, 88, 89, 98, 103, 108, 109, 113, 119, 125, 128, 137, 141, 145, 147, 164, 170, 176, 182, 185, 186, 213, 216, 226, 233, 245, 246, 249, 279, 280, 281, 307, 311, 317, 324, 334, 341, 402, 418, 428, 430, 464, 466, 479, 481, 528, 539, 547, 549, 568, 572, 586, 590, 600, 601, 628, 646, 851, 863, 910, 916, 963, 966, 975, 976, 998, 1019, 1046, 1051, 1064, 1079, 1095, 1122, 1133, 1151, 1275, 1315, 2905, 2968], "q = (1/2, 1/2, 1/2)": [53, 64, 70, 71, 78, 80, 83, 93, 95, 99, 107, 110, 110, 121, 123, 130, 133, 143, 151, 152, 160, 165, 176, 180, 192, 203, 217, 222, 225, 229, 234, 241, 250, 268, 278, 281, 305, 308, 319, 325, 329, 342, 401, 419, 424, 431, 464, 473, 479, 480, 528, 538, 549, 557, 568, 569, 584, 584, 594, 606, 630, 644, 852, 862, 911, 915, 960, 963, 976, 981, 986, 1022, 1055, 1059, 1061, 1074, 1104, 1122, 1136, 1136, 1275, 1315, 2906, 2963], "q = (1/2, 0, 1/2)": [56, 60, 68, 76, 77, 84, 90, 94, 99, 101, 104, 112, 116, 120, 122, 131, 133, 141, 149, 155, 160, 165, 173, 174, 192, 196, 215, 215, 224, 236, 238, 243, 246, 274, 280, 283, 304, 311, 315, 325, 338, 342, 404, 418, 426, 433, 463, 469, 474, 479, 524, 540, 551, 553, 571, 573, 586, 586, 599, 600, 628, 646, 852, 863, 910, 916, 961, 963, 973, 986, 987, 1019, 1050, 1056, 1064, 1074, 1101, 1125, 1138, 1138, 1277, 1315, 2906, 2966], "q = (1/2, 1/2, 0)": [58, 64, 69, 69, 82, 83, 88, 93, 96, 100, 107, 107, 113, 121, 122, 127, 127, 140, 151, 153, 161, 165, 170, 177, 180, 212, 214, 216, 227, 228, 241, 247, 252, 276, 277, 283, 307, 310, 311, 329, 330, 341, 401, 417, 427, 430, 461, 466, 480, 487, 527, 542, 543, 552, 568, 571, 582, 586, 598, 606, 630, 644, 850, 863, 912, 915, 962, 965, 974, 979, 994, 1022, 1047, 1056, 1067, 1071, 1109, 1110, 1138, 1145, 1274, 1314, 2905, 2964]}, "dispersion_cm-1": {"(ζ, 0, 0)": {"ζ = 0": [0, 0, 0, 59, 69, 77, 80, 84, 95, 101, 107, 111, 112, 113, 119, 132, 143, 144, 153, 153, 162, 163, 173, 186, 197, 203, 212, 217, 235, 235, 240, 245, 264, 265, 273, 282, 292, 307, 323, 324, 348, 348, 402, 417, 420, 428, 459, 464, 476, 482, 519, 536, 549, 552, 577, 583, 584, 586, 598, 604, 632, 639, 852, 859, 906, 914, 961, 967, 977, 981, 988, 1028, 1044, 1055, 1061, 1069, 1076, 1111, 1128, 1148, 1275, 1313, 2906, 2994], "ζ = 1/4*": [27, 38, 67, 71, 77, 80, 88, 89, 97, 104, 107, 109, 113, 119, 121, 126, 134, 141, 152, 154, 161, 162, 173, 183, 187, 208, 212, 213, 222, 234, 242, 244, 251, 270, 282, 288, 296, 309, 319, 328, 341, 344, 401, 418, 423, 430, 462, 465, 476, 482, 521, 538, 548, 549, 572, 578, 586, 589, 597, 602, 628, 645, 851, 861, 908, 915, 962, 967, 975, 979, 992, 1024, 1047, 1052, 1064, 1075, 1088, 1115, 1127, 1150, 1275, 1314, 2905, 2981], "ζ = 1/2": [52, 57, 73, 74, 80, 81, 88, 89, 98, 103, 108, 109, 113, 119, 125, 128, 137, 141, 145, 147, 164, 170, 176, 182, 185, 186, 213, 216, 226, 233, 245, 246, 249, 279, 280, 281, 307, 311, 317, 324, 334, 341, 402, 418, 428, 430, 464, 466, 479, 481, 528, 539, 547, 549, 568, 572, 586, 590, 600, 601, 628, 646, 851, 863, 910, 916, 963, 966, 975, 976, 998, 1019, 1046, 1051, 1064, 1079, 1095, 1122, 1133, 1151, 1275, 1315, 2905, 2968]}, "(0, ζ, 0)": {"ζ = 0": [0, 0, 0, 59, 69, 78, 80, 84, 95, 101, 107, 110, 111, 116, 119, 132, 142, 144, 153, 154, 162, 172, 186, 188, 197, 199, 212, 212, 219, 235, 240, 245, 262, 265, 273, 282, 292, 308, 318, 324, 348, 349, 402, 420, 421, 437, 459, 470, 475, 476, 519, 532, 549, 552, 582, 583, 584, 587, 604, 604, 628, 632, 852, 860, 908, 914, 961, 966, 981, 988, 989, 1040, 1044, 1058, 1061, 1069, 1072, 1093, 1128, 1150, 1273, 1313, 2906, 3035], "ζ = 1/4*": [18, 25, 48, 56, 62, 72, 81, 84, 92, 100, 105, 110, 113, 116, 121, 125, 142, 150, 153, 156, 158, 165, 177, 189, 199, 207, 210, 215, 222, 235, 236, 245, 261, 268, 272, 285, 294, 308, 313, 333, 345, 348, 401, 419, 426, 436, 458, 469, 473, 475, 520, 532, 548, 553, 576, 582, 587, 591, 602, 605, 628, 632, 852, 860, 908, 915, 962, 965, 981, 988, 991, 1032, 1050, 1058, 1061, 1067, 1072, 1095, 1130, 1150, 1273, 1314, 2906, 3030], "ζ = 1/2": [34, 40, 46, 53, 59, 82, 84, 84, 93, 96, 99, 102, 112, 116, 122, 126, 142, 147, 153, 156, 159, 167, 169, 189, 202, 206, 209, 218, 224, 234, 238, 245, 260, 261, 277, 288, 297, 303, 318, 336, 342, 347, 399, 420, 429, 435, 458, 465, 474, 474, 520, 531, 547, 553, 574, 581, 589, 594, 602, 605, 628, 632, 852, 860, 908, 915, 962, 965, 982, 989, 991, 1026, 1053, 1059, 1060, 1065, 1073, 1096, 1133, 1149, 1273, 1314, 2906, 3026]}, "(0, 0, ζ)": {"ζ = 0": [0, 0, 0, 59, 69, 78, 80, 84, 95, 101, 105, 110, 111, 114, 119, 132, 142, 144, 150, 153, 162, 165, 176, 186, 197, 200, 212, 218, 228, 235, 240, 246, 261, 265, 273, 282, 292, 314, 319, 324, 347, 348, 402, 417, 420, 426, 459, 466, 475, 476, 519, 531, 552, 557, 583, 584, 585, 593, 599, 604, 627, 632, 852, 860, 910, 914, 961, 969, 981, 988, 995, 1038, 1044, 1046, 1061, 1069, 1073, 1086, 1128, 1134, 1278, 1313, 2906, 2995], "ζ = 1/4*": [18, 24, 40, 58, 69, 74, 81, 87, 95, 98, 104, 109, 111, 120, 121, 135, 141, 144, 151, 154, 159, 165, 173, 185, 194, 204, 212, 215, 220, 233, 236, 250, 265, 271, 274, 281, 291, 310, 318, 327, 346, 348, 402, 416, 422, 426, 460, 466, 471, 478, 519, 532, 553, 557, 582, 584, 584, 594, 599, 604, 627, 632, 853, 859, 910, 915, 962, 968, 981, 988, 995, 1038, 1045, 1046, 1060, 1066, 1077, 1089, 1122, 1139, 1279, 1314, 2906, 2991], "ζ = 1/2": [35, 44, 45, 54, 65, 75, 80, 87, 96, 100, 101, 107, 111, 122, 128, 138, 140, 143, 151, 156, 157, 164, 170, 182, 197, 200, 213, 213, 217, 230, 233, 252, 269, 272, 278, 279, 291, 308, 318, 329, 346, 349, 402, 416, 423, 425, 462, 464, 470, 478, 519, 532, 555, 556, 582, 584, 584, 595, 599, 604, 627, 632, 854, 858, 910, 915, 963, 967, 982, 988, 996, 1039, 1046, 1047, 1057, 1065, 1079, 1092, 1116, 1141, 1280, 1314, 2907, 2987]}}, "density_of_states": {"bin_width_cm-1": 200, "percent_of_modes": [30, 20, 20, 4, 11, 11, 2, 0, 0, 0, 0, 0, 0, 0, 2, 0]}, "mean_frequency_cm-1": 531, "mean_frequency_by_element_cm-1": {"Na": 168, "Fe": 196, "H": 1612, "P": 635, "O": 500}, "debye_temperature_of_the_mean_frequency_K": 1019, "widest_gap_cm-1": 1589, "branch_groups": [{"branches": 42, "range_cm-1": [0, 355], "kinetic_energy_percent": {"O": 49, "Fe": 27, "Na": 14}}, {"branches": 1, "range_cm-1": [399, 404], "kinetic_energy_percent": {"O": 89}}, {"branches": 3, "range_cm-1": [415, 437], "kinetic_energy_percent": {"O": 86}}, {"branches": 4, "range_cm-1": [456, 487], "kinetic_energy_percent": {"O": 86}}, {"branches": 10, "range_cm-1": [517, 606], "kinetic_energy_percent": {"O": 76, "P": 20}}, {"branches": 2, "range_cm-1": [626, 649], "kinetic_energy_percent": {"O": 75, "P": 22}}, {"branches": 2, "range_cm-1": [850, 863], "kinetic_energy_percent": {"H": 88}}, {"branches": 2, "range_cm-1": [906, 917], "kinetic_energy_percent": {"O": 79, "P": 16}}, {"branches": 14, "range_cm-1": [960, 1164], "kinetic_energy_percent": {"O": 66, "P": 33}}, {"branches": 1, "range_cm-1": [1273, 1282], "kinetic_energy_percent": {"H": 90}}, {"branches": 1, "range_cm-1": [1313, 1315], "kinetic_energy_percent": {"H": 91}}, {"branches": 1, "range_cm-1": [2904, 2908], "kinetic_energy_percent": {"H": 93}}, {"branches": 1, "range_cm-1": [2963, 3045], "kinetic_energy_percent": {"H": 93}}], "zero_point_energy_meV_per_atom": 98.8, "vibrational_free_energy_meV_per_atom": {"50 K": 99, "100 K": 97, "200 K": 87, "298 K": 71, "600 K": -10, "1000 K": -167}, "vibrational_entropy_J_per_K_mol_atoms": {"50 K": 1.9, "100 K": 5.7, "200 K": 12.9, "298 K": 18.7, "600 K": 31.9, "1000 K": 43.2}, "isochoric_heat_capacity_J_per_K_mol_atoms": {"50 K": 3.6, "100 K": 7.8, "200 K": 13.0, "298 K": 16.2, "600 K": 21.1, "1000 K": 23.1}, "isochoric_specific_heat_at_298_K_J_per_g_K": 0.697, "mean_on_site_force_constant_N_per_m": {"Na": 43, "Fe": 180, "H": 205, "P": 1016, "O": 357}, "rms_displacement_along_one_axis_at_298_K_Å": null, "rms_displacement_along_one_axis_at_0_K_Å": null, "rms_displacement_by_axis_at_298_K_Å": null}, "structure": {"cell": {"a": 5.192, "b": 8.501, "c": 8.866, "alpha": 94.53, "beta": 100.69, "gamma": 105.28}, "sites": [["Na", "2i", 0.0745, 0.313, 0.3133], ["Fe", "2i", 0.1839, 0.8804, 0.0931], ["Fe", "2i", 0.2779, 0.396, 0.7271], ["H", "2i", 0.4256, 0.9383, 0.624], ["P", "2i", 0.3517, 0.7473, 0.4263], ["P", "2i", 0.3781, 0.2571, 0.063], ["O", "2i", 0.1001, 0.6005, 0.365], ["O", "2i", 0.2069, 0.2587, 0.899], ["O", "2i", 0.1895, 0.1185, 0.1289], ["O", "2i", 0.3034, 0.8238, 0.584], ["O", "2i", 0.348, 0.7736, 0.9469], ["O", "2i", 0.38, 0.8792, 0.3171], ["O", "2i", 0.3893, 0.3085, 0.5396], ["O", "2i", 0.4167, 0.4178, 0.166]], "relaxed_in": "r²SCAN+U (U = 2.5 eV on Fe)", "starting_structure": "a calculated one from the Materials Project"}, "ground_state": {"method": "r²SCAN+U", "program": "dft", "energy_above_hull_meV_per_atom": 22, "magnetic_order": "ferrimagnetic"}, "notes_on_the_results": {"notes": ["No mode is imaginary at the wavevectors that were calculated. Between them the interpolation dips to 13i cm⁻¹ in a few modes, which is probably its own error.", "The zone's boundary is listed only where a wave doubles the cell. The softest mode there has 40% of its kinetic energy on O, 36% on Fe and 18% on P.", "The displacements are unsettled and may be far off, and the sums at 50 to 200 K are less sure than the rest, since they rest on the longest waves, which the interpolation makes too soft.", "The dispersion's lines are in the reciprocal axes of the conventional cell, and run from Γ up to the wave that doubles the primitive cell. A point with * is interpolated, which is least sure for the lowest branches, and can make a real mode imaginary. At ζ = 0 the longitudinal modes have their shift for that direction. Here the interpolation may well make the lowest modes too soft.", "The remaining notes are on the crystal's structure and ground state.", "Its opposed Fe moments are equal, as in an antiferromagnet, and it counts as ferrimagnetic only because no symmetry relates their sites."]}, "run_times": {"this_property": ["r²SCAN+U single point, 379 runs (spin-polarised): from 41 s (28 atoms, 64 k-points) to 4.6 min (56 atoms, 32 k-points) on 16 vCPUs, summing to 14 h.", "PBEsol+U single point, 2 runs (28 atoms, 24 k-points, spin-polarised): 28 to 35 s each on 4 vCPUs (Intel Xeon).", "PBEsol+U single point (28 atoms, 112 k-points, spin-polarised): 54 s on 16 vCPUs (Intel Xeon).", "PBEsol+U search for the lowest filling of the orbitals (28 atoms, 12 k-points, spin-polarised, light settings): 84 s on 4 vCPUs (Intel Xeon).", "PBEsol+U relaxation (28 atoms, 24 k-points, spin-polarised, 8 steps): 26 s on 16 vCPUs (Intel Xeon).", "PBEsol+U single point with band energies, 2 runs (28 atoms, 112 k-points, spin-polarised): 57 s (bands at 113 k-points) and 61 s (bands at 44 k-points) on 16 vCPUs (Intel Xeon).", "PBEsol+U DFPT permittivity and Born charges with their ground state (28 atoms, 24 k-points, spin-polarised): 15 min on 16 vCPUs (Intel Xeon).", "phonopy, phonon spectrum and thermal properties from given force constants (28 atoms): 9 s on 4 vCPUs (AMD EPYC).", "phonopy, phonon density of states from given force constants (28 atoms): 4 s on 4 vCPUs (AMD EPYC).", "phonopy, phonon dispersion from given force constants (28 atoms): 1 s on 4 vCPUs (AMD EPYC).", "Together these used 226 vCPU-hours."]}}